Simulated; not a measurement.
{"formula": "Nb3SeI4Br3", "space_group": "P3m1", "property": "relaxed structure and formation energy", "method": {"name": "r²SCAN+rVV10", "program": "dft", "known_error": "On layered crystals in our tests, it missed measured formation enthalpies by 0.08 eV per atom and volumes by 1.9% on average. Its competing phases and elements may have used any of our builds. Put on one zero, their energies agreed within 0.13 meV per atom in nine of ten, but about one magnetic run in fifty ended in another state."}, "notes": ["A learned potential took the relaxation's first steps, and DFT finished it. No distortion of lower symmetry was looked for, except any that an order of spins or orbitals brings, so the crystal may be unstable against one.", "The values with spin–orbit coupling rest on a further run, with no atom moved. All the others leave it out.", "The hull is built from a list of measured and predicted phases of these elements, in the same method. Most of those were relaxed by a learned potential and then loosely by DFT, which in a few left the potential's cell as it was.", "In our tests the cohesive energies of 22 transition metals missed by 0.4 eV per atom on average, and a compound carries its elements' errors in proportion.", "A label such as I1 counts that element's sites, in the structure's order.", "The formation energy is relative to bcc Nb, trigonal Se, solid I₂ and solid Br₂.", "Our list of phases has no other structure of this formula, so none was compared."], "caution": "Some of these results are doubtful; see the notes after them.", "values": {"formation_energy_eV_per_atom": -0.927, "energy_above_hull_meV_per_atom": 0, "cohesive_energy_eV_per_atom": 3.95, "band_gap_eV": 0.86, "gap_is_direct": false, "least_direct_gap_eV": 0.88, "density_g_per_cm3": 5.73, "volume_Å3_per_atom": 29.09, "magnetic_order": "none", "formation_energy_with_spin_orbit_eV_per_atom": -0.918, "band_gap_with_spin_orbit_eV": 0.82, "least_direct_gap_with_spin_orbit_eV": 0.82, "dimensions_of_bonding": 2, "is_polar": true, "nearest_neighbours_Å": {"Nb–Se": 2.53, "Nb–Br": 2.57, "Nb–I": 2.9}, "neighbours": {"Nb": "1 Se at 2.53 Å, 2 Br at 2.57 Å, 3 I (2 at 2.90 and 1 at 3.03 Å) and 2 Nb at 2.92 Å [NbSeBr₂I₃ octahedron, angles 79 to 109°]", "Se": "3 Nb at 2.53 Å", "I1": "3 Nb at 3.03 Å", "I2": "2 Nb at 2.90 Å (103° apart)", "Br": "2 Nb at 2.57 Å (69° apart)"}, "lowest_mixture_of_other_formulas": [{"formula": "Nb3SeI7", "space_group": "P3m1", "share_of_atoms": 0.571, "formation_energy_eV_per_atom": -0.741, "structure_is_by_analogy": true}, {"formula": "Nb3SeBr7", "space_group": "P3m1", "share_of_atoms": 0.429, "formation_energy_eV_per_atom": -1.156, "structure_is_by_analogy": true}], "energy_above_that_mixture_meV_per_atom": -8}, "structure": {"cell": {"a": 7.47, "c": 6.621}, "sites": [["Nb", "3d", 0.1303, 0.8697, 0], ["Se", "1a", 0, 0, 0.2843], ["I", "1b", "1/3", "2/3", 0.7712], ["I", "3d", 0.5025, 0.4975, 0.2369], ["Br", "3d", 0.8353, 0.1647, 0.7474]], "relaxed_in": "r²SCAN+rVV10", "before_relaxation": {"source": "a calculated one, made by putting other elements into a structure from the Materials Project or the Crystallography Open Database and relaxing it with the learned potential PET-OMat", "space_group": "P3m1", "cell": {"a": 7.567, "c": 7.241}, "sites": [["Nb", "3d", 0.1305, 0.8695, 0], ["Se", "1a", 0, 0, 0.2619], ["I", "1b", "1/3", "2/3", 0.7902], ["I", "3d", 0.5024, 0.4976, 0.215], ["Br", "3d", 0.8382, 0.1618, 0.765]]}}, "notes_on_the_results": {"notes": ["Through its 1 Se, 3 I and 2 Br, Nb shares edges with 4 Nb.", "The strongest bonds, judged by their lengths, form layers, and the shortest contact between those is Se–Br at 3.73 Å.", "No lower state came from starting with parallel or opposed spins.", "The band gap is indirect, from a point near k = (0.29, 0, 0.08) to Γ. At their nearest, the two edges' k-points lie 0.29 Å⁻¹ apart. The least direct gap lies at Γ. Here k is in the reciprocal axes of the conventional cell.", "At its size, the gap in r²SCAN+rVV10 is typically 20 to 40% too narrow, by our tests, and can be under half the real one."]}, "run_times": {"relaxation_and_ground_state": ["The learned potential PET-MAD, first guess at the structure, which DFT may not use (11 atoms): 10 s on 4 vCPUs (AMD EPYC).", "r²SCAN+rVV10 single point, 5 runs (11 atoms): from 16 s (48 k-points, light settings) to 34 s (48 k-points, spin-polarised, light settings) on 4 vCPUs (Intel Xeon), summing to 2.0 min.", "r²SCAN+rVV10 relaxation, 2 runs (11 atoms): 9 s (80 k-points, 7 steps) and 19 s (150 k-points, 2 steps) on 16 vCPUs (Intel Xeon).", "r²SCAN+rVV10 single point with band energies (11 atoms, 5×5×5 k-mesh, bands at 79 k-points): 24 s on 16 vCPUs (Intel Xeon).", "r²SCAN+rVV10 single point with band energies (11 atoms, 5×5×5 k-mesh, bands at 19 k-points): 32 s on 4 vCPUs (Intel Xeon).", "r²SCAN+rVV10+SOC single point with band energies (11 atoms, 48 k-points, bands at 9 k-points): 23 s on 16 vCPUs (Intel Xeon).", "Together these used 31 vCPU-minutes."]}}